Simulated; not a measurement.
{"formula": "Zr3Ni2RhGa3", "space_group": "P-62m", "property": "relaxed structure and formation energy", "method": {"name": "r²SCAN", "program": "dft", "known_error": "On alloys and other crystals with few anions or none in our tests, it missed measured formation enthalpies by 0.05 eV per atom and volumes by 1.5% on average. Its competing phases and elements may have used any of our builds. Put on one zero, their energies agreed within 0.13 meV per atom in nine of ten, but about one magnetic run in fifty ended in another state."}, "notes": ["A learned potential took the relaxation's first steps, and DFT finished it. No distortion of lower symmetry was looked for, except any that an order of spins or orbitals brings, so the crystal may be unstable against one.", "The hull is built from a list of measured and predicted phases of these elements, in the same method. Most of those were relaxed by a learned potential and then loosely by DFT, which in a few left the potential's cell as it was.", "In our tests the cohesive energies of 22 transition metals missed by 0.4 eV per atom on average, and a compound carries its elements' errors in proportion.", "The states at the Fermi level are averaged over about 0.1 eV.", "Our list of phases has no other structure of this formula, so none was compared."], "values": {"formation_energy_eV_per_atom": -0.743, "energy_above_hull_meV_per_atom": 20, "cohesive_energy_eV_per_atom": 5.22, "band_gap_eV": 0.0, "states_at_fermi_level_per_eV_per_atom": 0.47, "unenhanced_sommerfeld_coefficient_mJ_per_K2_per_mol_of_atoms": 1.12, "density_g_per_cm3": 8.08, "volume_Å3_per_atom": 16.05, "magnetic_order": "none", "dimensions_of_bonding": 3, "is_polar": false, "nearest_neighbours_Å": {"Ni–Ga": 2.56, "Rh–Ga": 2.57, "Zr–Ni": 2.73}, "neighbours": {"Zr": "4 Ni at 2.73 Å, 1 Rh at 2.80 Å, 6 Ga (2 at 2.84 and 4 at 3.01 Å) and 2 Zr at 3.41 Å", "Ni": "3 Ga at 2.56 Å and 6 Zr at 2.73 Å", "Rh": "6 Ga at 2.57 Å and 3 Zr at 2.80 Å", "Ga": "2 Ni at 2.56 Å, 2 Rh at 2.57 Å and 6 Zr (2 at 2.84 and 4 at 3.01 Å)"}, "shortest_distances_of_other_pairs_Å": {"Ga–Ga": 3.32, "Ni–Ni": 3.41, "Rh–Rh": 3.41}, "lowest_mixture_of_other_formulas": [{"formula": "ZrNiGa", "space_group": "P-62m", "share_of_atoms": 0.5, "formation_energy_eV_per_atom": -0.691, "structure_is_from": "the Materials Project"}, {"formula": "Zr3NiRh2Ga3", "space_group": "P-62m", "share_of_atoms": 0.5, "formation_energy_eV_per_atom": -0.834, "structure_is_from": "OQMD"}], "energy_above_that_mixture_meV_per_atom": 20}, "structure": {"cell": {"a": 6.998, "c": 3.407}, "sites": [["Zr", "3f", 0.4006, 0, 0], ["Ni", "2d", "1/3", "2/3", 0.5], ["Rh", "1a", 0, 0, 0], ["Ga", "3g", 0.7258, 0, 0.5]], "relaxed_in": "r²SCAN", "before_relaxation": {"source": "a calculated one from the Open Quantum Materials Database", "space_group": "P-62m", "cell": {"a": 6.975, "c": 3.49}, "sites": [["Zr", "3f", 0.4031, 0, 0], ["Ni", "2d", "1/3", "2/3", 0.5], ["Rh", "1a", 0, 0, 0], ["Ga", "3g", 0.7287, 0, 0.5]]}}, "notes_on_the_results": {"notes": ["The formation energy is relative to ω-Zr (lower in r²SCAN than its usual form), ferromagnetic fcc Ni, fcc Rh and α-Ga.", "No lower state came from starting with parallel or opposed spins."]}, "run_times": {"relaxation_and_ground_state": ["The learned potential PET-OMat, first guess at the structure, which DFT may not use (9 atoms): 13 s on 4 vCPUs (AMD EPYC).", "r²SCAN single point, 10 runs: from 13 s (9 atoms, 250 k-points, spin-polarised, light settings) to 35 s (18 atoms, 5×5×5 k-mesh, spin-polarised, light settings) on 4 vCPUs (AMD EPYC), summing to 3.2 min.", "r²SCAN single point (18 atoms, 180 k-points, spin-polarised, light settings): 28 s on 16 vCPUs (AMD EPYC).", "r²SCAN relaxation (9 atoms, 297 k-points, 6 steps): 26 s on 4 vCPUs (AMD EPYC).", "r²SCAN relaxation (9 atoms, 735 k-points, 4 steps): 12 s on 16 vCPUs (AMD EPYC).", "r²SCAN single point with band energies (9 atoms, 432 k-points, bands at 158 k-points): 11 s on 16 vCPUs (AMD EPYC).", "Together these used 29 vCPU-minutes."]}}